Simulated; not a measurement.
{"formula": "Na2MgUS4", "space_group": "P2/m", "property": "band gap", "method": {"name": "HSE06, without phonons or spin–orbit coupling", "program": "dft", "known_error": "We have no test on such magnets, and in our tests on four magnetic dioxides of actinides HSE06 missed the measured gap by 0.3 eV on average."}, "notes": ["HSE06 with spin–orbit coupling isn't set up here for magnets.", "Spin–orbit coupling, which is left out, splits a partly filled f shell, and may change this gap markedly.", "Coordinates of k are in the reciprocal axes of the conventional cell.", "The remaining notes are on the crystal's structure and ground state.", "A partly filled 5f shell has several states in r²SCAN, and a calculation can end in one that is up to 0.1 eV per atom above the lowest, with another gap and another ranking of the magnetic orders.", "The ground state's moments on uranium are the spins alone, without the orbital moments that spin–orbit coupling brings. The real moments on uranium, and their order, may be quite different, or they may vanish.", "r²SCAN puts the filled 5f levels of uranium too high and the empty ones too low, so the real gap may be much wider than r²SCAN's.", "r²SCAN can choose the wrong magnetic order, or give one to a crystal that really has none."], "caution": "The crystal's structure or ground state is in some doubt; see the notes after the results.", "values": {"band_gap_eV": 2.37, "gap_type": "direct", "valence_top_at": "Γ", "conduction_bottom_at": "Γ", "least_direct_gap_eV": 2.37, "band_gap_with_spin_orbit_eV": null}, "structure": {"cell": {"a": 6.634, "b": 3.968, "c": 6.971, "beta": 108.69}, "sites": [["Na", "1a", 0, 0, 0], ["Na", "1e", 0.5, 0.5, 0], ["Mg", "1f", 0, 0.5, 0.5], ["U", "1g", 0.5, 0, 0.5], ["S", "2m", 0.2373, 0, 0.7185], ["S", "2n", 0.252, 0.5, 0.2712]], "relaxed_in": "r²SCAN", "starting_structure": "a calculated one from the Alexandria database"}, "ground_state": {"method": "r²SCAN", "program": "dft", "energy_above_hull_meV_per_atom": 24, "band_gap_eV": 0.46, "magnetic_order": "ferromagnetic", "kind_of_order_is_decided_in_this_method": false}, "notes_on_the_results": {"notes": ["Both edges belong to the majority spin.", "The valence bands are as high at the zone-boundary point k = (0, 0, 0.5), to within 0.01 eV.", "The remaining notes are on the crystal's structure and ground state.", "The magnetic order is undecided, since the lowest states are too close to rank with confidence.", "The magnetic order is in doubt, since the runs that ranked the orders may have filled the orbitals differently."]}, "run_times": {"this_property": ["HSE06 single point with band energies, 2 runs (8 atoms, 48 k-points, bands at 6 k-points, spin-polarised): 4.1 to 15 min each on 16 vCPUs (Intel Xeon).", "PBEsol+U single point, 3 runs (8 atoms, 18 k-points, spin-polarised): 10 to 48 s each on 4 vCPUs (Intel Xeon), summing to 86 s.", "PBEsol+U search for the lowest filling of the orbitals (8 atoms, 18 k-points, spin-polarised, light settings): 3.5 min on 4 vCPUs (Intel Xeon).", "Together these used 5.5 vCPU-hours."]}}